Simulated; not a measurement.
{"formula": "HfAg", "space_group": "P4/nmm", "property": "relaxed structure and ground state", "method": {"name": "MS2", "program": "VASP 6.6.1", "in_general": "The crystal is relaxed with density functional theory in VASP, a plane-wave PAW code, using MS2, a meta-GGA functional, with spin. DFT starts from a learned potential's guess (PET-MAD or PET-OMat) where that lies near the starting structure, and from the starting structure too where the guess goes far. A few collinear magnetic orders are tried wherever a moment survives, and the relaxation keeps the starting symmetry unless such an order lowers it. All this is at 0 K, for perfectly ordered crystals, without zero-point energy, spin–orbit coupling, a Hubbard U or long-range dispersion forces. VASP gives the energies, forces and stresses, and our own optimiser moves the atoms and the cell, with the stress corrected for the finite cutoff. In our tests, runs on one structure settled in states up to 0.17 eV per atom apart, and volumes were up to 8% too small."}, "values": {"volume_Å3_per_atom": 18.81, "density_g_per_cm3": 12.64, "formation_energy_eV_per_atom": -0.14, "band_gap_eV": 0.0, "magnetic_order": "none"}, "structure": {"origin_choice": 2, "cell": {"a": 3.391, "c": 6.544}, "sites": [["Hf", "2c", 0.25, 0.25, 0.141], ["Ag", "2c", 0.25, 0.25, 0.6143]], "relaxed_in": "MS2", "starting_structure": "a calculated one from the Materials Project", "before_relaxation": {"space_group": "P4/nmm", "origin_choice": 2, "cell": {"a": 3.422, "c": 6.572}, "sites": [["Hf", "2c", 0.25, 0.25, 0.1415], ["Ag", "2c", 0.25, 0.25, 0.6159]]}}, "notes_on_the_results": {"notes": ["Relaxed HfAg: space group P4/nmm, 4 atoms in the primitive cell, 18.81 Å³ per atom, 12.64 g/cm³", "Neighbours: Hf has 6 Ag (4 at 2.88, 1 at 3.10 and 1 at 3.45 Å) and 8 Hf (4 at 3.03 and 4 at 3.39 Å). Ag has 4 Ag at 2.83 Å and 6 Hf (4 at 2.88, 1 at 3.10 and 1 at 3.45 Å) [4 more Ag at 3.39 Å].", "Formation energy: −0.140 eV per atom, from hcp Hf (space group P6_3/mmc) and fcc Ag (space group Fm-3m).", "Magnetism: no moments. No lower state came from starting with parallel or opposed spins.", "Band gap (MS2): none, so it is a metal. The density of states at the Fermi level, averaged over about 0.1 eV, is 0.52 per eV per atom."]}, "run_times": {"this_calculation": ["VASP, MS2 single point, 9 runs (light settings): from 48 s (4 atoms, 64 k-points, spin-polarised) to 13 min (8 atoms, 196 k-points, spin-polarised) on 4 vCPUs, summing to 36 min.", "VASP, MS2 single point (8 atoms, 150 k-points, spin-polarised, light settings): 3.1 min on 16 vCPUs (AMD EPYC).", "The learned potential PET-OMat, finite-difference Hessian to precondition DFT's relaxation, 2 runs (4 atoms): 9 to 10 s each on 4 vCPUs (AMD EPYC).", "VASP, MS2 relaxation (4 atoms, 294 k-points, 3 steps): 4.2 min on 4 vCPUs (AMD EPYC).", "VASP, MS2 relaxation (4 atoms, 1,440 k-points, 3 steps): 4.6 min on 16 vCPUs (AMD EPYC).", "VASP, MS2 single point with band energies (4 atoms, 576 k-points, bands at 158 k-points): 4.2 min on 4 vCPUs (AMD EPYC).", "Together these used 5.1 vCPU-hours."]}}